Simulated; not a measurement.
{"formula": "NaCa3OsO6", "space_group": "R-3c", "property": "electric field gradients and quadrupole couplings", "method": {"name": "r²SCAN", "program": "dft", "known_error": "These runs use the DFT code's usual PAW data, as the ground state did."}, "notes": ["The gradients are for atoms at rest. Vzz is the tensor's principal value of largest size. A coupling is the size of eQVzz/h, for the isotope's tabulated quadrupole moment Q (Stone, IAEA, INDC(NDS)-0833, 2021).", "Spin–orbit coupling is left out, which can move the gradients at and beside Os. In our tests it moved some heavy elements' by next to nothing, and Bi's in Bi₂Se₃ by over half.", "We haven't compared a gradient at Os with measurement, so the known error doesn't cover it.", "The gradients are those of the magnetic state, whose order, uneven filling of the orbitals or slight distortion can give a site a gradient or an asymmetry that the structure's symmetry forbids. Where it makes a site's atoms differ, the largest is given. An NQR line leaves out the hyperfine field of that order, which would split it.", "The gradient at Os depends on how its open d shell is filled, which spin–orbit coupling, left out here, can change. In our tests on four salts of Fe with nearly degenerate d orbitals, the splittings were mostly 1.6 to 3 times too large.", "The remaining notes are on the crystal's structure and ground state.", "With spin–orbit coupling a gap in r²SCAN is usually too narrow, so it needn't be nearer the real one than the gap without.", "The magnetic orders were compared without spin–orbit coupling, which is strong on Os, and can change which is lowest.", "r²SCAN can choose the wrong magnetic order, or give one to a crystal that really has none."], "caution": "The crystal's structure or ground state is in some doubt; see the notes after the results.", "structure": {"cell": {"a": 9.254, "c": 11.157}, "sites": [["Na", "6a", 0, 0, 0.25], ["Ca", "18e", 0.3529, 0, 0.25], ["Os", "6b", 0, 0, 0], ["O", "36f", 0.0319, 0.1892, 0.3996]], "relaxed_in": "r²SCAN", "starting_structure": "a guess, made by putting other elements into another crystal's structure, and relaxing or resizing it with learned potentials"}, "values": {"sites": {"Na": {"Vzz_1e21_V_per_m2": -1.45, "asymmetry": 0.0, "isotope": "23Na", "quadrupole_coupling_size_MHz": 3.64, "highest_NQR_line_MHz": 1.82}, "Ca": {"Vzz_1e21_V_per_m2": -2.23, "asymmetry": 0.58, "isotope": "43Ca", "quadrupole_coupling_size_MHz": 2.2, "highest_NQR_line_MHz": 0.454}, "Os": {"Vzz_1e21_V_per_m2": 2.11, "asymmetry": 0.0, "Vzz_axis": "along c", "isotope": "189Os", "quadrupole_coupling_size_MHz": 43.9, "highest_NQR_line_MHz": 22.0}, "O": {"Vzz_1e21_V_per_m2": 5.56, "asymmetry": 0.15, "isotope": "17O", "quadrupole_coupling_size_MHz": 3.44, "highest_NQR_line_MHz": 1.03}}}, "ground_state": {"method": "r²SCAN", "program": "dft", "energy_above_hull_meV_per_atom": 0, "magnetic_order": "antiferromagnetic"}, "notes_on_the_results": {"notes": ["By Löwdin's projections in the DFT code, Os's d orbitals hold 5.78 electrons, and dxy + dx²−y² − (dxz + dyz)/2 − dz² is −0.02, with z along the axis of Vzz. These counts move charge from anions to cations, so they compare only between sites with like neighbours, and to about 0.03 electron. A positive imbalance makes Vzz more positive, but uneven p orbitals, which aren't counted, often outweigh it.", "The remaining notes are on the crystal's structure and ground state.", "Without a U, the gap in r²SCAN of a compound with moments on an open d shell can be several times too narrow."]}, "run_times": {"this_property": ["r²SCAN single point with electric field gradients (22 atoms, 128 k-points, spin-polarised): 71 s on 4 vCPUs (Intel Xeon).", "r²SCAN single point (22 atoms, 128 k-points, spin-polarised): 14 s on 16 vCPUs (AMD EPYC).", "Together these used 8.5 vCPU-minutes."]}}